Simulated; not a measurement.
{"series": "A free film of a compound in the phase tetragonal (P4₂/nmc) with (110) faces, 6 layers of cations thick, at its crystal's own lattice, with 2 × (HF taken up) on each face of the cell", "what_changes": "the compound", "about": "These values are gathered from the members' own records, and the series may have further members that aren't given here. A pair of members is compared in the methods that have both. The methods disagree on it if two put it in opposite orders, each by more than any stated margin, and it's otherwise too close to tell if one is within that margin. Signs are counted likewise. A percentage is null where the mean size is within the margin. Agreement between methods doesn't show that they're right.", "quantities": [{"quantity": "the mean surface energy of its two faces, against free HF at 0 K, in J/m²", "methods_and_checks": ["Single points, in VASP unless another code is named, on r²SCAN+rVV10 structures that the learned potential PET-MAD searched, at 0 K with static nuclei. One-shot HSE06 is HSE06's energy and levels on r²SCAN+rVV10's orbitals, without self-consistency. It hasn't been checked against measurements. A search with twice the effort, from another seed, found a lower form, by over 0.02 J/m², in 3 of 34 films with an ending or moved ions that keep their phase. The largest gain was 0.09 J/m², or 8% of their mean surface energy. The records give the forms so found, but a film with no such start may have missed as much."], "members": [{"member": "HfO2", "note": "A film that we count as having left this phase is 0.19 J/m² lower in r²SCAN+rVV10. Any faces with which it leaves its phase are passed over, so its faces needn't be those that it has at other thicknesses.", "r²SCAN+rVV10": -1.042, "r²SCAN": -1.132, "PBEsol": -1.001, "LDA": -1.262, "one-shot HSE06": -0.958, "HSE06": -0.959}, {"member": "ZrO2", "note": "A film that we count as having left this phase is 0.02 J/m² lower in r²SCAN+rVV10. The bare film that its change counts from is only metastable, 0.54 J/m² over one that has left the phase, in r²SCAN+rVV10.", "r²SCAN+rVV10": -1.002, "r²SCAN": -1.082, "PBEsol": -0.949, "LDA": -1.207, "one-shot HSE06": -0.917, "HSE06": -0.922}, {"member": "Hf0.5Zr0.5O2", "note": "A film that we count as having left this phase is 0.10 J/m² lower in r²SCAN+rVV10. Any faces with which it leaves its phase are passed over, so its faces needn't be those that it has at other thicknesses. The bare film that its change counts from is only metastable, 0.64 J/m² over one that has left the phase, in r²SCAN+rVV10.", "r²SCAN+rVV10": -1.024, "r²SCAN": -1.109, "PBEsol": -0.975, "LDA": -1.235, "one-shot HSE06": -0.938, "HSE06": -0.941}], "agreement": {"margin": 0.02, "all methods": {"on_each_member's_sign": {"agree": 3, "disagree": 0}, "on_each_pair's_order": {"agree": 1, "disagree": 0, "too_close_to_tell": 2}}, "r²SCAN against r²SCAN+rVV10": {"on_each_member's_sign": {"agree": 3, "disagree": 0}, "on_each_pair's_order": {"agree": 2, "disagree": 0, "too_close_to_tell": 1}, "mean_difference": -0.085, "mean_absolute_difference_as_percent_of_the_mean_size": 8.3, "mean_absolute_difference_in_changes_between_members_as_percent_of_their_mean_size": 25.0}, "PBEsol against r²SCAN+rVV10": {"on_each_member's_sign": {"agree": 3, "disagree": 0}, "on_each_pair's_order": {"agree": 2, "disagree": 0, "too_close_to_tell": 1}, "mean_difference": 0.0477, "mean_absolute_difference_as_percent_of_the_mean_size": 4.7, "mean_absolute_difference_in_changes_between_members_as_percent_of_their_mean_size": 30.0}, "LDA against r²SCAN+rVV10": {"on_each_member's_sign": {"agree": 3, "disagree": 0}, "on_each_pair's_order": {"agree": 2, "disagree": 0, "too_close_to_tell": 1}, "mean_difference": -0.212, "mean_absolute_difference_as_percent_of_the_mean_size": 20.7, "mean_absolute_difference_in_changes_between_members_as_percent_of_their_mean_size": 37.5}, "one-shot HSE06 against r²SCAN+rVV10": {"on_each_member's_sign": {"agree": 3, "disagree": 0}, "on_each_pair's_order": {"agree": 2, "disagree": 0, "too_close_to_tell": 1}, "mean_difference": 0.085, "mean_absolute_difference_as_percent_of_the_mean_size": 8.3, "mean_absolute_difference_in_changes_between_members_as_percent_of_their_mean_size": 5.0}, "HSE06 against r²SCAN+rVV10": {"on_each_member's_sign": {"agree": 3, "disagree": 0}, "on_each_pair's_order": {"agree": 1, "disagree": 0, "too_close_to_tell": 2}, "mean_difference": 0.082, "mean_absolute_difference_as_percent_of_the_mean_size": 8.0, "mean_absolute_difference_in_changes_between_members_as_percent_of_their_mean_size": 7.5}}}, {"quantity": "the film's energy over the compound's usual crystal, against free HF at 0 K, in meV per cation", "methods_and_checks": ["Single points, in VASP unless another code is named, on r²SCAN+rVV10 structures that the learned potential PET-MAD searched, at 0 K with static nuclei. One-shot HSE06 is HSE06's energy and levels on r²SCAN+rVV10's orbitals, without self-consistency. It hasn't been checked against measurements. A search with twice the effort, from another seed, found a lower form, by over 0.02 J/m², in 3 of 34 films with an ending or moved ions that keep their phase. The largest gain was 0.09 J/m², or 8% of their mean surface energy. The records give the forms so found, but a film with no such start may have missed as much."], "members": [{"member": "HfO2", "note": "A film that we count as having left this phase is 0.19 J/m² lower in r²SCAN+rVV10. Any faces with which it leaves its phase are passed over, so its faces needn't be those that it has at other thicknesses.", "r²SCAN+rVV10": -154.1, "r²SCAN": -158.7, "PBEsol": -135.8, "LDA": -226.9, "one-shot HSE06": -103.6, "HSE06": -104.8}, {"member": "ZrO2", "note": "A film that we count as having left this phase is 0.02 J/m² lower in r²SCAN+rVV10. The bare film that its change counts from is only metastable, 0.54 J/m² over one that has left the phase, in r²SCAN+rVV10.", "r²SCAN+rVV10": -215.0, "r²SCAN": -218.0, "PBEsol": -182.5, "LDA": -277.3, "one-shot HSE06": -155.8, "HSE06": -158.4}, {"member": "Hf0.5Zr0.5O2", "note": "A film that we count as having left this phase is 0.10 J/m² lower in r²SCAN+rVV10. Any faces with which it leaves its phase are passed over, so its faces needn't be those that it has at other thicknesses. The bare film that its change counts from is only metastable, 0.64 J/m² over one that has left the phase, in r²SCAN+rVV10.", "r²SCAN+rVV10": -184.5, "r²SCAN": -188.4, "PBEsol": -159.4, "LDA": -252.4, "one-shot HSE06": -129.9, "HSE06": -131.9}], "agreement": {"margin": 3.0, "all methods": {"on_each_member's_sign": {"agree": 3, "disagree": 0}, "on_each_pair's_order": {"agree": 3, "disagree": 0}}, "r²SCAN against r²SCAN+rVV10": {"on_each_member's_sign": {"agree": 3, "disagree": 0}, "on_each_pair's_order": {"agree": 3, "disagree": 0}, "mean_difference": -3.83, "mean_absolute_difference_as_percent_of_the_mean_size": 2.1, "mean_absolute_difference_in_changes_between_members_as_percent_of_their_mean_size": 2.6}, "PBEsol against r²SCAN+rVV10": {"on_each_member's_sign": {"agree": 3, "disagree": 0}, "on_each_pair's_order": {"agree": 3, "disagree": 0}, "mean_difference": 25.3, "mean_absolute_difference_as_percent_of_the_mean_size": 13.7, "mean_absolute_difference_in_changes_between_members_as_percent_of_their_mean_size": 23.3}, "LDA against r²SCAN+rVV10": {"on_each_member's_sign": {"agree": 3, "disagree": 0}, "on_each_pair's_order": {"agree": 3, "disagree": 0}, "mean_difference": -67.7, "mean_absolute_difference_as_percent_of_the_mean_size": 36.7, "mean_absolute_difference_in_changes_between_members_as_percent_of_their_mean_size": 17.2}, "one-shot HSE06 against r²SCAN+rVV10": {"on_each_member's_sign": {"agree": 3, "disagree": 0}, "on_each_pair's_order": {"agree": 3, "disagree": 0}, "mean_difference": 54.8, "mean_absolute_difference_as_percent_of_the_mean_size": 29.7, "mean_absolute_difference_in_changes_between_members_as_percent_of_their_mean_size": 14.3}, "HSE06 against r²SCAN+rVV10": {"on_each_member's_sign": {"agree": 3, "disagree": 0}, "on_each_pair's_order": {"agree": 3, "disagree": 0}, "mean_difference": 52.8, "mean_absolute_difference_as_percent_of_the_mean_size": 28.6, "mean_absolute_difference_in_changes_between_members_as_percent_of_their_mean_size": 12.0}}}, {"quantity": "the film's gap, in eV", "methods_and_checks": ["Single points, in VASP unless another code is named, on r²SCAN+rVV10 structures that the learned potential PET-MAD searched, at 0 K with static nuclei. One-shot HSE06 is HSE06's energy and levels on r²SCAN+rVV10's orbitals, without self-consistency. The crystals' ionisation energies in HSE06, one-shot or self-consistent, against 9 from photoemission on oxides and GaN: 7% off on average (our mark is 10%), and 3 are too large in size; the changes between them are 71% off (mark 50%), and 24 of 27 go the right way. This missed our marks. A search with twice the effort, from another seed, found a lower form, by over 0.02 J/m², in 3 of 34 films with an ending or moved ions that keep their phase. The largest gain was 0.09 J/m², or 8% of their mean surface energy. The records give the forms so found, but a film with no such start may have missed as much. With hydrogen on the faces, the levels depend on which of several nearly tied arrangements is lowest. In 33 of our first 94 watered films with several forms, those within 0.1 eV of each other differed by over 0.5 eV in the vacuum's step, and by up to 1.9 eV, or 30% of an ionisation energy. One-shot gaps are wider than self-consistent ones by 10% in TiO2, 32% in CeO2, and within 5% of them in our other compounds that had both."], "members": [{"member": "HfO2", "note": "A film that we count as having left this phase is 0.19 J/m² lower in r²SCAN+rVV10. Any faces with which it leaves its phase are passed over, so its faces needn't be those that it has at other thicknesses.", "r²SCAN+rVV10": 5.3, "one-shot HSE06": 6.52, "HSE06": 6.42}, {"member": "ZrO2", "note": "A film that we count as having left this phase is 0.02 J/m² lower in r²SCAN+rVV10. The bare film that its change counts from is only metastable, 0.54 J/m² over one that has left the phase, in r²SCAN+rVV10.", "r²SCAN+rVV10": 4.73, "one-shot HSE06": 5.98, "HSE06": 5.88}, {"member": "Hf0.5Zr0.5O2", "note": "A film that we count as having left this phase is 0.10 J/m² lower in r²SCAN+rVV10. Any faces with which it leaves its phase are passed over, so its faces needn't be those that it has at other thicknesses. The bare film that its change counts from is only metastable, 0.64 J/m² over one that has left the phase, in r²SCAN+rVV10.", "r²SCAN+rVV10": 4.94, "one-shot HSE06": 6.21, "HSE06": 6.11}], "agreement": {"margin": 0.05, "all methods": {"on_each_member's_sign": {"agree": 3, "disagree": 0}, "on_each_pair's_order": {"agree": 3, "disagree": 0}}, "one-shot HSE06 against r²SCAN+rVV10": {"on_each_member's_sign": {"agree": 3, "disagree": 0}, "on_each_pair's_order": {"agree": 3, "disagree": 0}, "mean_difference": 1.25, "mean_absolute_difference_as_percent_of_the_mean_size": 25.0, "mean_absolute_difference_in_changes_between_members_as_percent_of_their_mean_size": 8.8}, "HSE06 against r²SCAN+rVV10": {"on_each_member's_sign": {"agree": 3, "disagree": 0}, "on_each_pair's_order": {"agree": 3, "disagree": 0}, "mean_difference": 1.15, "mean_absolute_difference_as_percent_of_the_mean_size": 23.0, "mean_absolute_difference_in_changes_between_members_as_percent_of_their_mean_size": 8.8}}}, {"quantity": "the crystal's ionisation energy through the film's faces, as their mean, in eV", "methods_and_checks": ["Single points, in VASP unless another code is named, on r²SCAN+rVV10 structures that the learned potential PET-MAD searched, at 0 K with static nuclei. One-shot HSE06 is HSE06's energy and levels on r²SCAN+rVV10's orbitals, without self-consistency. The crystals' ionisation energies in HSE06, one-shot or self-consistent, against 9 from photoemission on oxides and GaN: 7% off on average (our mark is 10%), and 3 are too large in size; the changes between them are 71% off (mark 50%), and 24 of 27 go the right way. This missed our marks. A search with twice the effort, from another seed, found a lower form, by over 0.02 J/m², in 3 of 34 films with an ending or moved ions that keep their phase. The largest gain was 0.09 J/m², or 8% of their mean surface energy. The records give the forms so found, but a film with no such start may have missed as much. With hydrogen on the faces, the levels depend on which of several nearly tied arrangements is lowest. In 33 of our first 94 watered films with several forms, those within 0.1 eV of each other differed by over 0.5 eV in the vacuum's step, and by up to 1.9 eV, or 30% of an ionisation energy. One-shot gaps are wider than self-consistent ones by 10% in TiO2, 32% in CeO2, and within 5% of them in our other compounds that had both."], "members": [{"member": "HfO2", "note": "A film that we count as having left this phase is 0.19 J/m² lower in r²SCAN+rVV10. Any faces with which it leaves its phase are passed over, so its faces needn't be those that it has at other thicknesses.", "r²SCAN+rVV10": 7.47, "one-shot HSE06": 8.19, "HSE06": 8.23}, {"member": "ZrO2", "note": "A film that we count as having left this phase is 0.02 J/m² lower in r²SCAN+rVV10. The bare film that its change counts from is only metastable, 0.54 J/m² over one that has left the phase, in r²SCAN+rVV10.", "r²SCAN+rVV10": 7.58, "one-shot HSE06": 8.3, "HSE06": 8.34}, {"member": "Hf0.5Zr0.5O2", "note": "A film that we count as having left this phase is 0.10 J/m² lower in r²SCAN+rVV10. Any faces with which it leaves its phase are passed over, so its faces needn't be those that it has at other thicknesses. The bare film that its change counts from is only metastable, 0.64 J/m² over one that has left the phase, in r²SCAN+rVV10.", "r²SCAN+rVV10": 7.55, "one-shot HSE06": 8.25, "HSE06": 8.29}], "agreement": {"margin": 0.05, "all methods": {"on_each_member's_sign": {"agree": 3, "disagree": 0}, "on_each_pair's_order": {"agree": 2, "disagree": 0, "too_close_to_tell": 1}}, "one-shot HSE06 against r²SCAN+rVV10": {"on_each_member's_sign": {"agree": 3, "disagree": 0}, "on_each_pair's_order": {"agree": 2, "disagree": 0, "too_close_to_tell": 1}, "mean_difference": 0.713, "mean_absolute_difference_as_percent_of_the_mean_size": 9.5, "mean_absolute_difference_in_changes_between_members_as_percent_of_their_mean_size": 18.2}, "HSE06 against r²SCAN+rVV10": {"on_each_member's_sign": {"agree": 3, "disagree": 0}, "on_each_pair's_order": {"agree": 2, "disagree": 0, "too_close_to_tell": 1}, "mean_difference": 0.753, "mean_absolute_difference_as_percent_of_the_mean_size": 10.0, "mean_absolute_difference_in_changes_between_members_as_percent_of_their_mean_size": 18.2}}}, {"quantity": "the energy of the change from the bare film, against free HF at 0 K, in eV for each (HF taken up)", "methods_and_checks": ["Single points, in VASP unless another code is named, on r²SCAN+rVV10 structures that the learned potential PET-MAD searched, at 0 K with static nuclei. One-shot HSE06 is HSE06's energy and levels on r²SCAN+rVV10's orbitals, without self-consistency. It hasn't been checked against measurements. A search with twice the effort, from another seed, found a lower form, by over 0.02 J/m², in 3 of 34 films with an ending or moved ions that keep their phase. The largest gain was 0.09 J/m², or 8% of their mean surface energy. The records give the forms so found, but a film with no such start may have missed as much."], "members": [{"member": "HfO2", "note": "A film that we count as having left this phase is 0.19 J/m² lower in r²SCAN+rVV10. Any faces with which it leaves its phase are passed over, so its faces needn't be those that it has at other thicknesses.", "r²SCAN+rVV10": -2.7, "r²SCAN": -2.542, "PBEsol": -2.373, "LDA": -2.853, "one-shot HSE06": -2.291, "HSE06": -2.29}, {"member": "ZrO2", "note": "A film that we count as having left this phase is 0.02 J/m² lower in r²SCAN+rVV10. The bare film that its change counts from is only metastable, 0.54 J/m² over one that has left the phase, in r²SCAN+rVV10.", "r²SCAN+rVV10": -2.592, "r²SCAN": -2.441, "PBEsol": -2.29, "LDA": -2.773, "one-shot HSE06": -2.231, "HSE06": -2.234}, {"member": "Hf0.5Zr0.5O2", "note": "A film that we count as having left this phase is 0.10 J/m² lower in r²SCAN+rVV10. Any faces with which it leaves its phase are passed over, so its faces needn't be those that it has at other thicknesses. The bare film that its change counts from is only metastable, 0.64 J/m² over one that has left the phase, in r²SCAN+rVV10.", "r²SCAN+rVV10": -2.633, "r²SCAN": -2.479, "PBEsol": -2.322, "LDA": -2.802, "one-shot HSE06": -2.251, "HSE06": -2.252}], "agreement": {"margin": 0.03, "all methods": {"on_each_member's_sign": {"agree": 3, "disagree": 0}, "on_each_pair's_order": {"agree": 2, "disagree": 0, "too_close_to_tell": 1}}, "r²SCAN against r²SCAN+rVV10": {"on_each_member's_sign": {"agree": 3, "disagree": 0}, "on_each_pair's_order": {"agree": 3, "disagree": 0}, "mean_difference": 0.154, "mean_absolute_difference_as_percent_of_the_mean_size": 5.8, "mean_absolute_difference_in_changes_between_members_as_percent_of_their_mean_size": 6.5}, "PBEsol against r²SCAN+rVV10": {"on_each_member's_sign": {"agree": 3, "disagree": 0}, "on_each_pair's_order": {"agree": 3, "disagree": 0}, "mean_difference": 0.313, "mean_absolute_difference_as_percent_of_the_mean_size": 11.9, "mean_absolute_difference_in_changes_between_members_as_percent_of_their_mean_size": 23.1}, "LDA against r²SCAN+rVV10": {"on_each_member's_sign": {"agree": 3, "disagree": 0}, "on_each_pair's_order": {"agree": 2, "disagree": 0, "too_close_to_tell": 1}, "mean_difference": -0.168, "mean_absolute_difference_as_percent_of_the_mean_size": 6.3, "mean_absolute_difference_in_changes_between_members_as_percent_of_their_mean_size": 25.9}, "one-shot HSE06 against r²SCAN+rVV10": {"on_each_member's_sign": {"agree": 3, "disagree": 0}, "on_each_pair's_order": {"agree": 2, "disagree": 0, "too_close_to_tell": 1}, "mean_difference": 0.384, "mean_absolute_difference_as_percent_of_the_mean_size": 14.5, "mean_absolute_difference_in_changes_between_members_as_percent_of_their_mean_size": 44.4}, "HSE06 against r²SCAN+rVV10": {"on_each_member's_sign": {"agree": 3, "disagree": 0}, "on_each_pair's_order": {"agree": 2, "disagree": 0, "too_close_to_tell": 1}, "mean_difference": 0.383, "mean_absolute_difference_as_percent_of_the_mean_size": 14.5, "mean_absolute_difference_in_changes_between_members_as_percent_of_their_mean_size": 48.1}}}, {"quantity": "the mean surface stress, in N/m", "methods_and_checks": ["Single points, in VASP unless another code is named, on r²SCAN+rVV10 structures that the learned potential PET-MAD searched, at 0 K with static nuclei. One-shot HSE06 is HSE06's energy and levels on r²SCAN+rVV10's orbitals, without self-consistency. It hasn't been checked against measurements. A search with twice the effort, from another seed, found a lower form, by over 0.02 J/m², in 3 of 34 films with an ending or moved ions that keep their phase. The largest gain was 0.09 J/m², or 8% of their mean surface energy. The records give the forms so found, but a film with no such start may have missed as much."], "members": [{"member": "HfO2", "note": "A film that we count as having left this phase is 0.19 J/m² lower in r²SCAN+rVV10. Any faces with which it leaves its phase are passed over, so its faces needn't be those that it has at other thicknesses.", "r²SCAN+rVV10": 1.25}, {"member": "ZrO2", "note": "A film that we count as having left this phase is 0.02 J/m² lower in r²SCAN+rVV10. The bare film that its change counts from is only metastable, 0.54 J/m² over one that has left the phase, in r²SCAN+rVV10.", "r²SCAN+rVV10": 1.12}, {"member": "Hf0.5Zr0.5O2", "note": "A film that we count as having left this phase is 0.10 J/m² lower in r²SCAN+rVV10. Any faces with which it leaves its phase are passed over, so its faces needn't be those that it has at other thicknesses. The bare film that its change counts from is only metastable, 0.64 J/m² over one that has left the phase, in r²SCAN+rVV10.", "r²SCAN+rVV10": 1.2}]}]}